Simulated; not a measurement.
{"property": "capture of carriers at a defect's level", "host": "monoclinic HfO₂", "formula": "HfO2", "space_group": "P2_1/c", "defect": "a vacancy of Hf next to an interstitial Li", "symbol": "v_Hf–Li_i", "level": "(+2/+1)", "series": ["Capture at the levels of v_Hf–Li_i in monoclinic HfO₂", "Capture at the (+2/+1) level of v_Hf in monoclinic HfO₂, alone and with a neighbouring defect", "Capture at the (+2/+1) level of Li_i in monoclinic HfO₂, alone and with a neighbouring defect"], "method": "Every value is calculated by DFT, and not measured, in our plane-wave PAW DFT code. Each is under its method's name: the screened hybrid HSE06; DD-r²SCAN, which is r²SCAN with a share of 1/ε∞ = 0.22 of unscreened exact exchange; the middle-range hybrid HISS; or plain r²SCAN, whose gap is too narrow. The cell has 144 sites, on r²SCAN's lattice, with one mean-value k-point and smooth cutoffs centred on 510 eV (HSE06 and HISS) and 540 eV (DD-r²SCAN and r²SCAN). Each charge's start came from a search of many sites, shapes and spins in r²SCAN and HSE06, on an earlier build. HSE06 relaxed those starts. To find two states that a downhill path joins, one charge's structure is then given the other charge and relaxed. Each method relaxed both states at those spins, and followed each along the line through the minima, with closed shells kept unpolarised. Lower electronic states were searched for at both minima's structures, and not at the other points. The points take a looser SCF tolerance than the default, which moved a test's energy by under 0.2 meV. Where the carrier leaves its orbital on the defect, the difference of the two curves is extended as a straight line. Levels have Kumagai and Oba's correction (Phys. Rev. B 89, 195205), and count from that method's own band edges. The ions beyond the cell are added, as a second vibration that a point charge displaces, to the relaxation energies, Huang–Rhys factors, light, barriers and cross-sections. Cross-sections follow Alkauskas, Yan and Van de Walle (Phys. Rev. B 90, 075202), on each method's anharmonic curves. All take HSE06's electron–phonon coupling with the bands within 26 meV of the edge, uncorrected for the cell's charge, and a point charge's Sommerfeld factor at HSE06's harmonic mean mass. That analysis is by our own code. There is no spin–orbit coupling, dispersion term, vibrational entropy or narrowing of the gap by vibrations.", "lab_check": {"result": "This kind missed most of the marks that were set before it was compared with measurements. Only its levels passed. The figures are HSE06's, mostly for Si, Ge and GaN, and no gate oxide or silicon nitride was checked.", "levels": "Passed in HSE06 and DD-r²SCAN, and missed in the other two. 55 of 57 were found, and missed by 0.13 eV on average (10% of the gap), and by up to 0.67. DD-r²SCAN's missed by 0.13, HISS's by 0.18 and r²SCAN's by 0.28. Differences within a host missed by 0.14 eV, which is 90% of their mean size, though those over 0.2 eV had the right sign in 93% of pairs. The only three in oxides (Ga₂O₃ and ZnO) were all about 0.4 eV too shallow (34 to 71% of their depth). HSE06's gaps of GaN and AlN are 8% too narrow, and the other hybrids' 5 to 16% too wide. Oxides' gaps may be further off.", "relaxation_energies": "Missed. 20 were too large by 0.17 eV on average (53% of the measured mean), as an offset and not a factor, and the other hybrids' were larger still. In GaN about 0.07 eV of that comes from how the measured ones are defined. Changes within a host were good to 28%, and those over 0.1 eV had the right sign in 96% of pairs. Ten phonon energies were 37% too low, largely as they leave out the ions beyond the cell.", "light": "Missed. All 16 energies were too low, by 0.45 eV on average (17%; DD-r²SCAN's missed by 12% and HISS's by 11%) and by up to 1.3 in ZnO, though changes over 0.2 eV within a host all had the right sign. Ten widths in GaN were within 11% on average, but their order was unreliable.", "cross_sections": "Missed badly. 30 of 44 got a value. The 16 that release under three times their relaxation energy were off by a median factor of 10, and by up to 10⁵. The other 14 were off by a median factor of about 6,000, and by up to 10¹⁰ or more, nearly all too low, as were all 7 at attractive centres.", "barriers": "Missed. The cross-sections' own had a value for only 11, which missed by 0.02 eV on average, or as much as their size. Of the 16 classical barriers on the curves, 8 were under 0.1 eV, and the rest were 0.12 to 2.3 eV. So a high barrier or a small cross-section here doesn't show that the real capture is slow."}, "known_error": "A random sample, of 69 levels of 25 defects, was repeated in HSE06 in a cell about twice as large, at one k-point. In gaps over 2 eV the levels moved by 0.3% of the gap on average, the relaxation energies by 1.5% of their mean and the barriers by 5% of theirs. In narrower gaps those were 1.3%, 7% and 27%, the last mostly in a few cases. Cross-sections typically moved under twofold, but at worst by over 10⁵ (in Ge). By the later, fuller set of those repeats, about one in nine distances between the minima, and one in seven Huang–Rhys factors, moved by 10% or more. Searching 26 crossings in all coordinates changed their barriers by about 20% of their mean, and lowered 5 by over 0.1 eV. In a small cell, VASP's HSE06 repeated 172 sums of the two relaxation energies to 0.3% of their mean in the wider gaps, and to 0.5% in the narrower. In one more it ended in another electronic state, and was 55% higher. A barrier that rests on an extended curve is rough. Searching 61 defects again, with three times the random moves, found a lower state at 7 of their 183 stable charges (4%).", "definitions": "Q is the mass-weighted distance along the straight line from the higher charge's minimum (x = 0) to the lower's (x = 1). A charge's relaxation energy is its energy at the other's structure above its own minimum. Its phonon energy is from the cell's curvature along Q about that minimum, and its Huang–Rhys factor counts the phonons in its relaxation. A barrier on the curves is the least classical energy at which the two states meet, with the carrier at its band's edge. Tunnelling or a crossing off the line can make a real activation energy far lower, and a repulsive centre's field adds to it. Marcus's is (released − λ)²/4λ, for the mean relaxation energy λ, where the two are within twofold. A capture is inverted if it releases more than the final charge's relaxation energy. Light's energies are vertical ones, between the level and that band's edge. They're given where they lie in the gap and both charges keep the carrier on the defect, and don't show that it glows. A width is at half height, for a Gaussian. It takes one vibration along the line for all those in the cell, and so is narrower than they would give wherever soft and stiff ones both take part. A cross-section is for direct capture by many phonons alone, into one final structure, and is the coefficient over √(3kT/m), with the density-of-states mass. It leaves out capture through excited or hydrogen-like states, other vibrations, Auger capture and light, so a real one can be far larger. The carrier is taken to be in its band, though many oxides trap holes by themselves. A host's atom between the sites, with an empty site beside it, has sometimes just swung aside by about 1 Å, with its bonds whole. A small v is a vacancy.", "notes_with_values_in_HSE06_unless_they_name_another_method": ["In this host HSE06 traps a hole with no defect, about 0.11 eV from its band's edge. So a defect binds one only by as much as its level is deeper than that.", "Some of these results are doubtful; see the notes after them."], "band_gap_eV": {"HSE06": 5.72, "DD-r²SCAN": 6.58, "HISS": 6.58, "r²SCAN": 4.59}, "level_above_valence_band_eV": {"HSE06": 0.33, "DD-r²SCAN": 0.75, "HISS": 0.74, "r²SCAN": -0.29}, "distance_between_the_minima_u½Å": {"HSE06": 3.28, "DD-r²SCAN": 3.29, "HISS": 3.33, "r²SCAN": 2.85}, "longest_move_of_an_atom_Å": {"HSE06": 0.17, "DD-r²SCAN": 0.16, "HISS": 0.18, "r²SCAN": 0.15}, "part_of_each_relaxation_energy_from_ions_beyond_the_cell_eV": 0.28, "states": [{"charge": 2, "net_spin_μB": 1, "structure_in_HSE06": "One O lies between the sites, with 2 O at 1.39 to 1.42 Å, 1 Li at 1.93 Å and 1 Hf at 2.66 Å. One Li lies 0.86 Å from a 7-fold site of Hf, with 5 O at 1.93 to 2.06 Å. A 3-fold site of O is empty, 1.63 Å from the O and 2.78 Å from the Li. Those two atoms are 1.93 Å apart.", "relaxation_is_a_rough_one_from_an_extended_curve_in": "HSE06, DD-r²SCAN, HISS and r²SCAN", "relaxation_energy_eV": {"HSE06": 1.25, "DD-r²SCAN": 1.18, "HISS": 1.37, "r²SCAN": 0.88}, "phonon_energy_meV": {"HSE06": 28, "DD-r²SCAN": 29, "HISS": 30, "r²SCAN": 21}, "Huang_Rhys_factor": {"HSE06": 38.0, "DD-r²SCAN": 35.0, "HISS": 39.0, "r²SCAN": 32.0}}, {"charge": 1, "net_spin_μB": 0, "structure_in_HSE06": "One O lies between the sites, with 2 O at 1.39 to 1.42 Å, 1 Li at 1.90 Å and 1 Hf at 2.63 Å. One Li lies 0.79 Å from a 7-fold site of Hf, with 5 O at 1.90 to 2.06 Å. A 3-fold site of O is empty, 1.61 Å from the O and 2.70 Å from the Li. Those two atoms are 1.90 Å apart.", "relaxation_energy_eV": {"HSE06": 1.59, "DD-r²SCAN": 1.65, "HISS": 1.75, "r²SCAN": 1.19}, "phonon_energy_meV": {"HSE06": 32, "DD-r²SCAN": 33, "HISS": 33, "r²SCAN": 31}, "Huang_Rhys_factor": {"HSE06": 44.0, "DD-r²SCAN": 45.0, "HISS": 47.0, "r²SCAN": 33.0}}], "electron_capture": {"reaction": "v_Hf–Li_i(+2) + e⁻ → v_Hf–Li_i(+1)", "centre": "attractive", "energy_released_eV": {"HSE06": 5.39, "DD-r²SCAN": 5.83, "HISS": 5.83, "r²SCAN": 4.88}, "barrier_rests_on_an_extended_curve_in": "DD-r²SCAN, HISS and r²SCAN", "Marcus's_barrier_eV": {"HSE06": "over 2.5", "DD-r²SCAN": "over 2.5", "HISS": "over 2.5", "r²SCAN": "over 2.5"}, "emitted_light_eV": {"HSE06": 3.8, "DD-r²SCAN": 4.17, "HISS": 4.09, "r²SCAN": 3.69}, "its_width_at_0_K_eV": {"HSE06": 0.63, "DD-r²SCAN": 0.64, "HISS": 0.66, "r²SCAN": 0.59}, "doubts_on_the_cross_section": "In HSE06 the capture releases over three times its relaxation energy, where one vibration gives far too little, and other routes usually take over. An attractive centre often captures much faster through its hydrogen-like states.", "direct_multiphonon_cross_section_at_300_K_cm²": {"HSE06": "under 1e-24", "DD-r²SCAN": "under 1e-24", "HISS": "under 1e-24", "r²SCAN": "under 1e-24"}, "in_HSE06": {"coupling_eV_per_u½Å": 0.0078, "coupling_taken_at": "v_Hf–Li_i(+2)", "Sommerfeld_factor_at_300_K": 21.0}}, "hole_capture": {"reaction": "v_Hf–Li_i(+1) + h⁺ → v_Hf–Li_i(+2)", "centre": "repulsive", "energy_released_eV": {"HSE06": 0.33, "DD-r²SCAN": 0.75, "HISS": 0.74, "r²SCAN": -0.29}, "barrier_rests_on_an_extended_curve_in": "HSE06, DD-r²SCAN, HISS and r²SCAN", "barrier_on_the_curves_eV": {"DD-r²SCAN": 0.05, "HISS": 0.09}, "Marcus's_barrier_eV": {"HSE06": 0.21, "DD-r²SCAN": 0.08, "HISS": 0.11, "r²SCAN": 0.43}, "absorbed_light_that_frees_the_carrier_eV": {"HSE06": 1.92, "DD-r²SCAN": 2.41, "HISS": 2.49, "r²SCAN": 0.9}, "direct_multiphonon_cross_section_at_300_K_cm²": {"HSE06": 7.2e-20, "DD-r²SCAN": 1.5e-17, "HISS": 3.6e-18, "r²SCAN": 4.6e-24}, "its_range_among_the_hybrids_in_decades": 2.3, "in_HSE06": {"coupling_eV_per_u½Å": 0.039, "coupling_taken_at": "v_Hf–Li_i(+2)", "Sommerfeld_factor_at_300_K": 0.0014, "coefficient_at_300_K_cm³_per_s": 4.8e-13, "cross_section_cm²": {"150 K": 3e-22, "450 K": 9.3e-19}, "its_activation_energy_near_300_K_eV": 0.18}}, "agreement_between_methods": {"the_level_lies": {"in the gap's lower half": "HSE06, DD-r²SCAN and HISS", "outside the gap": "r²SCAN"}, "the_lower_barrier_on_the_curves_is": {"the hole's": "HSE06, DD-r²SCAN, HISS and r²SCAN"}, "the_electron's_capture_is": {"inverted": "HSE06, DD-r²SCAN, HISS and r²SCAN"}, "the_hole's_capture_is": {"not inverted": "HSE06, DD-r²SCAN, HISS and r²SCAN"}, "range_of_λ_among_the_hybrids_as_percent_of_its_mean": 10}, "atoms_in_HSE06": {"orbital_that_takes_the_carrier": "By Löwdin's projections at x = 0.5 and one k-point, which can make like atoms differ, it has 40% on O6 (mostly p) and 37% on O12 (mostly p), and 9% on the half of the atoms that is furthest from the defect.", "bonds_and_near_distances_that_change_most_Å_from_+2_to_+1": ["O6–O12 2.15 → 2.46", "O12–Hf6 2.169 → 2.012", "Hf5–O6 2.231 → 2.119", "Hf4–O14 2.159 → 2.265", "O6–Li1 2.029 → 1.928", "O4–Li1 1.935 → 2.007", "Hf3–O13 2.092 → 2.162"], "columns": "atom | place at x = 0, in Å from the defect's middle | move to x = 1, in Å | moments at x = 0 and 1, in μB | Bader charges likewise", "nearest_atoms": ["O1 | 0.36 0.64 0.14 | 0.03 0.00 0.02 | 0.00 0.00 | -0.16 -0.16", "Li1 | -1.47 0.17 -0.26 | 0.08 -0.04 -0.03 | 0.01 0.00 | 0.89 0.89", "O2 | 0.64 1.74 -0.68 | 0.01 -0.01 0.01 | 0.00 0.00 | -0.68 -0.68", "O3 | 0.30 1.06 1.50 | 0.02 0.01 0.02 | 0.00 0.00 | -0.70 -0.70", "O4 | -2.28 1.46 0.94 | 0.01 0.00 0.00 | 0.00 0.00 | -1.41 -1.41", "O5 | -1.77 1.37 -1.84 | -0.03 0.00 0.01 | 0.00 0.00 | -1.40 -1.40", "O6 | -1.54 -1.30 -1.66 | 0.16 0.03 0.04 | 0.48 0.00 | -1.08 -1.40", "O7 | -1.80 -1.36 1.08 | 0.00 0.01 0.00 | 0.01 0.00 | -1.39 -1.39", "O8 | 3.11 -1.27 0.93 | 0.01 0.00 0.00 | 0.00 0.00 | -1.42 -1.42", "Hf1 | 2.37 -2.49 -0.69 | 0.02 -0.01 0.00 | 0.00 0.00 | 2.75 2.74", "O9 | 1.42 -1.52 -2.29 | 0.06 -0.03 -0.02 | 0.01 0.00 | -1.36 -1.37", "O10 | 0.65 -1.57 2.66 | 0.00 0.00 -0.01 | 0.00 0.00 | -1.37 -1.37", "O11 | 0.51 -3.29 -0.78 | 0.04 -0.02 0.01 | 0.01 0.00 | -1.36 -1.37", "Hf3 | -2.89 -2.38 -0.47 | 0.05 0.06 -0.11 | 0.00 0.00 | 2.77 2.77", "Hf4 | -2.38 -0.06 -3.24 | -0.02 -0.11 0.09 | 0.00 0.00 | 2.78 2.77", "O12 | -3.51 -1.64 -2.46 | -0.15 -0.01 0.00 | 0.42 0.00 | -1.10 -1.35", "Hf5 | -0.22 -2.74 -2.74 | -0.01 0.05 0.04 | 0.01 0.00 | 2.78 2.78", "O13 | -2.20 -3.86 0.85 | 0.00 0.02 -0.03 | 0.00 0.00 | -1.40 -1.40", "O14 | -1.30 1.39 -4.42 | -0.01 -0.02 0.02 | 0.00 0.00 | -1.40 -1.40", "Hf6 | -5.33 -2.78 -2.76 | 0.02 0.03 0.01 | 0.03 0.00 | 2.78 2.77"]}, "curves_in_HSE06": {"columns": "x | Q in u½Å | the cell's energy in eV above its own minimum, of v_Hf–Li_i(+2) | of v_Hf–Li_i(+1). Brackets mark a point that the curve leaves out, as one charge's electrons are changing their state there or before it, and a dash one that wasn't obtained.", "points": ["-1.46 | -4.79 | 2.621 | (8.011)", "-1.10 | -3.61 | 1.419 | 5.944", "-0.75 | -2.44 | 0.618 | 4.064", "-0.39 | -1.27 | 0.159 | 2.540", "0.00 | 0.00 | 0.000 | 1.310", "0.25 | 0.82 | 0.059 | 0.736", "0.50 | 1.64 | 0.225 | 0.327", "0.75 | 2.46 | (0.447) | 0.082", "1.00 | 3.28 | (0.511) | 0.000", "1.33 | 4.35 | (0.659) | 0.142", "1.67 | 5.48 | (1.106) | 0.605", "2.02 | 6.61 | (1.887) | 1.407", "2.37 | 7.77 | (3.063) | 2.609"]}, "host_crystal": {"primitive_cell_Å": ["5.1136 0.0000 -0.0068", "0.0000 5.1816 0.0000", "-0.8647 0.0000 5.2237"], "supercell_matrix": [[-1, 2, -1], [1, 2, 1], [2, -1, -1]], "nearest_image_Å": 12.4, "means_over_directions_in_r²SCAN": {"optical_permittivity": 4.55, "static_permittivity": 17.6, "mean_longitudinal_optical_phonon_meV": 83}, "masses_of_one_band_and_valley_in_HSE06": {"electron": {"density_of_states": 1.6, "harmonic_mean": 1.3}, "hole": {"density_of_states": 3.1, "harmonic_mean": 2.7}}}, "notes_on_the_results": {"notes_with_values_in_HSE06_unless_they_name_another_method": ["In r²SCAN the level lies outside the gap, so one of the two charges would give up its carrier to a band.", "With no defect, this host traps two holes in HSE06 as an O–O bond, and this level is little deeper than that, if at all. "]}, "run_times": ["HSE06 relaxation and search for lower electronic states in our DFT code, 3 runs (144 atoms): 32 to 80 s each on one H100.", "HSE06 in our DFT code: both charges' relaxations, the points of both curves, and the searches for lower electronic states (144 atoms): 260 s on one H100.", "HSE06 relaxation of the perfect supercell, and band edges in the primitive cell, in our DFT code (144 atoms): 19 s on one H200.", "HSE06 electron–phonon couplings with the band edges in our DFT code (144 atoms): 123 s on one H100.", "DD-r²SCAN in our DFT code: both charges' relaxations, the points of both curves, and the searches for lower electronic states (144 atoms): 298 s on one H100.", "DD-r²SCAN relaxation of the perfect supercell, and band edges in the primitive cell, in our DFT code (144 atoms): 17 s on one H200.", "HISS in our DFT code: both charges' relaxations, the points of both curves, and the searches for lower electronic states (144 atoms): 396 s on one H100.", "HISS relaxation of the perfect supercell, and band edges in the primitive cell, in our DFT code (144 atoms): 49 s on one H200.", "r²SCAN in our DFT code: both charges' relaxations, the points of both curves, and the searches for lower electronic states (144 atoms): 1,602 s on 32 vCPUs (AMD EPYC 9755).", "r²SCAN relaxation of the perfect supercell, and band edges in the primitive cell, in our DFT code (144 atoms): 20 s on 32 vCPUs (AMD EPYC)."]}